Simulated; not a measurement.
{"formula": "MnInIBr2", "space_group": "P2_1/m", "property": "refractive index and optical absorption", "method": {"name": "r²SCAN+U+rVV10 by independent particles, moved to HSE06's gap, without excitons, local fields, phonons or spin–orbit coupling", "program": "dft", "known_error": "We have no test on magnets, and in our tests on 54 other crystals with direct gaps over 1.2 eV, it missed the refractive index measured below the gap by 3% on average."}, "notes": ["In a magnet one shift for all transitions is crude, and those within an ion's own shell, which colour many such crystals, are missing. Its magnetic order, with its orbitals, has less symmetry than the given structure, and so adds to any difference between polarisations. Domains, or warmth, would average that part out. Local fields would lower the index and the absorption most for light polarised perpendicular to its layers. In our tests on four layered semiconductors, that index less the one within the layers was 0.2 to 0.6 too high, so a large birefringence may be half the real one, and a small one many times too small or of the wrong sign. If p, d or f levels of I form a band edge, spin–orbit coupling mixes them, which can brighten a weak or forbidden transition, though not one that parity forbids, and can shrink the spread between polarisations.", "The onsets share the error of HSE06's gap. We have no test on such magnets, and in our tests on 44 magnetic insulators of 3d metals HSE06 missed the measured gap by 0.7 eV on average.", "The remaining notes are on the crystal's structure and ground state.", "In our tests on five chlorides and bromides, the gap in r²SCAN with a U was up to 1.5 eV too narrow.", "r²SCAN+U+rVV10 can choose the wrong magnetic order, or give one to a crystal that really has none."], "caution": "The crystal's structure or ground state is in some doubt; see the notes after the results.", "structure": {"cell": {"a": 6.67, "b": 4.101, "c": 12.93, "beta": 101.16}, "sites": [["Mn", "2e", 0.0068, 0.25, 0.1894], ["In", "2e", 0.3938, 0.25, 0.5948], ["I", "2e", 0.4186, 0.25, 0.2121], ["Br", "2e", 0.152, 0.25, 0.9076], ["Br", "2e", -0.044, 0.25, 0.3776]], "relaxed_in": "r²SCAN+U+rVV10 (U = 1.7 eV on Mn)", "starting_structure": "a calculated one from the Alexandria database"}, "values": {"refractive_index_at_long_wavelengths": 2.19, "electronic_permittivity": 4.81, "refractive_index_at_589_nm": 2.37, "refractive_index_at_589_nm_by_polarisation": {"at 25° from a": 2.28, "along b": 2.38, "at 14° from c": 2.45}, "birefringence_at_long_wavelengths": 0.066, "birefringence_at_589_nm": 0.171, "abbe_number": null, "onset_of_direct_absorption_at_1_per_μm_eV": 2.9, "onset_above_band_gap_eV": 0.67, "onset_of_direct_absorption_at_10_per_μm_eV": 2.98, "direct_absorption_at_589_nm_per_μm": 0, "efficiency_of_an_ideal_solar_cell_0.5_μm_thick_by_direct_absorption_percent": 4.5}, "ground_state": {"method": "r²SCAN+U+rVV10", "program": "dft", "energy_above_hull_meV_per_atom": 107, "magnetic_order": "antiferromagnetic"}, "notes_on_the_results": {"notes": ["Every transition is moved up by 0.37 eV, which makes the least direct gap 2.60 eV, as in HSE06. The band gap in HSE06 is 2.23 eV, and without phonons nothing is absorbed between the two.", "The transition across r²SCAN+U+rVV10's least direct gap is forbidden or nearly so: its Kane energy 2|p|²/m is under 0.01 eV. The first transition at that point whose mean Kane energy is 1 eV or more lies 0.43 eV higher.", "Direct absorption that is under 1 per μm, but can still matter in a thick piece, begins at the least direct gap of 2.60 eV.", "Some polarisation reaches 1 per μm at 2.88 eV, and at 3.04 eV all of them do, a spread of 0.16 eV. The first polarisation lies at 30° from c and the last at 37° from a, 86° apart.", "Up to 10 eV, the mean ε₂, smoothed by 0.1 eV, has peaks of 3.3 at 3.1 eV, 5.0 at 3.6 eV, 6.4 at 5.3 eV and 3.9 at 8.7 eV.", "The mean index rises by 0.1988 from 656 to 486 nm, for an Abbe number of 6.9, which doesn't count, since the crystal absorbs at or near those wavelengths.", "Sunlight (AM1.5G) offers 10.1 mA/cm² above the band gap of 2.23 eV, of which a film 500 nm thick on a mirror, with no reflection at its front, absorbs 2.6 by direct transitions. With only the radiative loss of a perfect absorber with that gap, a film's efficiency would be 4.5%. With so indirect a gap a real film also absorbs with a phonon's help, as silicon does, and could be far more efficient.", "The remaining notes are on the crystal's structure and ground state.", "The crystal's relaxation moved far from the starting structure."]}, "run_times": {"this_property": ["HSE06 single point with band energies (20 atoms, 12 k-points, bands at 10 k-points, spin-polarised): 88 s on 32 vCPUs (Intel Xeon).", "PBEsol+U single point (20 atoms, 4 k-points, spin-polarised): 16 s on 4 vCPUs (Intel Xeon).", "HSE06 single point (20 atoms, 12 k-points, spin-polarised): 29 s on 32 vCPUs (Intel Xeon).", "r²SCAN+U+rVV10 single point with independent-particle optics (20 atoms, 72 k-points, 36-point k-mesh for the optics, 256 bands, k·p interpolation between the k-points, spin-polarised): 4.5 min on 16 vCPUs (Intel Xeon).", "r²SCAN+U+rVV10 single point with independent-particle optics (20 atoms, 72 k-points, 1 k-point for the optics, 61 empty bands, spin-polarised): 2.7 min on 16 vCPUs (Intel Xeon).", "Together these used 3.0 vCPU-hours."]}}